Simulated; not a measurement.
{"series": "Crystals in P4/mmm with 1 As, 1+4 Pt and 1 X in the primitive cell: Hall coefficients", "what_changes": "the element X, and at times its site or the structure's type", "about": "These values are gathered from the members' own records, and the series may have further members that aren't given here. A pair of members is compared in the methods that have both. The methods disagree on it if two put it in opposite orders, each by more than any stated margin, and it's otherwise too close to tell if one is within that margin. Signs are counted likewise. A percentage is null where the mean size is within the margin. Agreement between methods doesn't show that they're right.", "quantities": [{"quantity": "the mean weak-field Hall coefficient at 295 K, for equal mean free paths, in 1e-10 m³/C", "methods_and_checks": ["Plane-wave PAW DFT, on perfect crystals at zero pressure, some of which may really be disordered, or stable only at another pressure or temperature. The main method is r²SCAN. Every method takes the main one's 0 K lattice. The transport is semiclassical, and the scattering isn't calculated: all states are assumed to have equal paths. The mean is a third of the Hall tensor's trace, and is negative for electrons. Our Hall coefficients missed their lab check, which was fixed beforehand for equal paths. In 15 nonmagnetic compounds at room temperature, two of them silicides and none an aluminide, the main method's differed from the measured ones by a median 59%, with one sign wrong, and 5 of 14 elements' signs were wrong too. For equal times the compounds' differed by 57%, with no sign wrong. With the phonons' own scattering they differed by 39%, with no sign wrong, in the 14 that gave a value. Most of the measurements are of films or were read off figures, and three doubtful ones were left out. Other studies of three of our worst misses, which we looked for only afterwards, differ from those used by up to tenfold and lie nearer to ours, so these figures may overstate our errors up to twofold."], "members": [{"member": "MgPt5As (P4/mmm)", "note": "In HSE06 the program warned of a possible lower state, with a gap or unpaired spins, though true metals can get that warning too. None was searched for.", "r²SCAN": 4.23, "PBEsol": 4.42, "LAK": 4.13, "HSE06": 3.81, "r²SCAN with spin–orbit coupling": 4.86}, {"member": "Pt5ZnAs (P4/mmm)", "note": "In HSE06 the program warned of a possible lower state, with a gap or unpaired spins, though true metals can get that warning too. None was searched for.", "r²SCAN": 4.72, "PBEsol": 4.95, "LAK": 4.56, "HSE06": 4.71, "r²SCAN with spin–orbit coupling": 6.2}, {"member": "Pt5CdAs (P4/mmm)", "note": "In HSE06 the program warned of a possible lower state, with a gap or unpaired spins, though true metals can get that warning too. None was searched for.", "r²SCAN": 5.34, "PBEsol": 5.4, "LAK": 5.29, "HSE06": 4.71, "r²SCAN with spin–orbit coupling": 6.53}, {"member": "Pt5InAs (P4/mmm)", "note": "For a field along at least one axis, the Hall coefficient's sign depends on the scattering. In r²SCAN its bands' parts of the mean Hall coefficient for equal paths nearly cancel, so unequal scattering could change even its sign.", "r²SCAN": 3.56, "PBEsol": 3.86, "LAK": 2.57, "HSE06": -1.94, "r²SCAN with spin–orbit coupling": -0.79}, {"member": "Pt5TlAs (P4/mmm)", "note": "For a field along at least one axis, the Hall coefficient's sign depends on the scattering. In r²SCAN its bands' parts of the mean Hall coefficient for equal paths nearly cancel, so unequal scattering could change even its sign.", "r²SCAN": 5.71, "PBEsol": 5.68, "LAK": 4.92, "HSE06": -2.08, "r²SCAN with spin–orbit coupling": 0.912}], "agreement": {"margin": 0.05, "all methods": {"on_each_member's_sign": {"agree": 3, "disagree": 2}, "on_each_pair's_order": {"agree": 5, "disagree": 4, "too_close_to_tell": 1}}, "PBEsol against r²SCAN": {"on_each_member's_sign": {"agree": 5, "disagree": 0}, "on_each_pair's_order": {"agree": 10, "disagree": 0}, "mean_difference": 0.15, "mean_absolute_difference_as_percent_of_the_mean_size": 3.4, "mean_absolute_difference_in_changes_between_members_as_percent_of_their_mean_size": 15.3}, "LAK against r²SCAN": {"on_each_member's_sign": {"agree": 5, "disagree": 0}, "on_each_pair's_order": {"agree": 9, "disagree": 1}, "mean_difference": -0.418, "mean_absolute_difference_as_percent_of_the_mean_size": 8.9, "mean_absolute_difference_in_changes_between_members_as_percent_of_their_mean_size": 47.5}, "HSE06 against r²SCAN": {"on_each_member's_sign": {"agree": 3, "disagree": 2}, "on_each_pair's_order": {"agree": 5, "disagree": 4, "too_close_to_tell": 1}, "mean_difference": -2.87, "mean_absolute_difference_as_percent_of_the_mean_size": 60.9, "mean_absolute_difference_in_changes_between_members_as_percent_of_their_mean_size": 381.5}, "r²SCAN with spin–orbit coupling against r²SCAN": {"on_each_member's_sign": {"agree": 4, "disagree": 1}, "on_each_pair's_order": {"agree": 7, "disagree": 3}, "mean_difference": -1.17, "mean_absolute_difference_as_percent_of_the_mean_size": 52.8, "mean_absolute_difference_in_changes_between_members_as_percent_of_their_mean_size": 334.5}}}, {"quantity": "the mean weak-field Hall coefficient at 295 K, for equal relaxation times, in 1e-10 m³/C", "methods_and_checks": ["Plane-wave PAW DFT, on perfect crystals at zero pressure, some of which may really be disordered, or stable only at another pressure or temperature. The main method is r²SCAN. Every method takes the main one's 0 K lattice. The transport is semiclassical, and the scattering isn't calculated: all states are assumed to have equal times. The mean is a third of the Hall tensor's trace, and is negative for electrons. Our Hall coefficients missed their lab check, which was fixed beforehand for equal paths. In 15 nonmagnetic compounds at room temperature, two of them silicides and none an aluminide, the main method's differed from the measured ones by a median 59%, with one sign wrong, and 5 of 14 elements' signs were wrong too. For equal times the compounds' differed by 57%, with no sign wrong. With the phonons' own scattering they differed by 39%, with no sign wrong, in the 14 that gave a value. Most of the measurements are of films or were read off figures, and three doubtful ones were left out. Other studies of three of our worst misses, which we looked for only afterwards, differ from those used by up to tenfold and lie nearer to ours, so these figures may overstate our errors up to twofold."], "members": [{"member": "MgPt5As (P4/mmm)", "note": "In HSE06 the program warned of a possible lower state, with a gap or unpaired spins, though true metals can get that warning too. None was searched for.", "r²SCAN": 3.35, "PBEsol": 3.52, "LAK": 3.31, "HSE06": 3.09, "r²SCAN with spin–orbit coupling": 5.05}, {"member": "Pt5ZnAs (P4/mmm)", "note": "In HSE06 the program warned of a possible lower state, with a gap or unpaired spins, though true metals can get that warning too. None was searched for.", "r²SCAN": 3.52, "PBEsol": 3.86, "LAK": 3.31, "HSE06": 3.44, "r²SCAN with spin–orbit coupling": 5.86}, {"member": "Pt5CdAs (P4/mmm)", "note": "In HSE06 the program warned of a possible lower state, with a gap or unpaired spins, though true metals can get that warning too. None was searched for.", "r²SCAN": 2.36, "PBEsol": 2.39, "LAK": 2.32, "HSE06": 1.98, "r²SCAN with spin–orbit coupling": 3.71}, {"member": "Pt5InAs (P4/mmm)", "note": "For a field along at least one axis, the Hall coefficient's sign depends on the scattering. In r²SCAN its bands' parts of the mean Hall coefficient for equal paths nearly cancel, so unequal scattering could change even its sign.", "r²SCAN": 10.4, "PBEsol": 10.1, "LAK": 10.6, "HSE06": 7.5, "r²SCAN with spin–orbit coupling": 10.2}, {"member": "Pt5TlAs (P4/mmm)", "note": "For a field along at least one axis, the Hall coefficient's sign depends on the scattering. In r²SCAN its bands' parts of the mean Hall coefficient for equal paths nearly cancel, so unequal scattering could change even its sign.", "r²SCAN": 9.09, "PBEsol": 9.35, "LAK": 8.76, "HSE06": 6.58, "r²SCAN with spin–orbit coupling": 7.78}], "agreement": {"margin": 0.05, "all methods": {"on_each_member's_sign": {"agree": 5, "disagree": 0}, "on_each_pair's_order": {"agree": 9, "disagree": 0, "too_close_to_tell": 1}}, "PBEsol against r²SCAN": {"on_each_member's_sign": {"agree": 5, "disagree": 0}, "on_each_pair's_order": {"agree": 10, "disagree": 0}, "mean_difference": 0.1, "mean_absolute_difference_as_percent_of_the_mean_size": 3.8, "mean_absolute_difference_in_changes_between_members_as_percent_of_their_mean_size": 6.9}, "LAK against r²SCAN": {"on_each_member's_sign": {"agree": 5, "disagree": 0}, "on_each_pair's_order": {"agree": 9, "disagree": 0, "too_close_to_tell": 1}, "mean_difference": -0.084, "mean_absolute_difference_as_percent_of_the_mean_size": 2.9, "mean_absolute_difference_in_changes_between_members_as_percent_of_their_mean_size": 5.6}, "HSE06 against r²SCAN": {"on_each_member's_sign": {"agree": 5, "disagree": 0}, "on_each_pair's_order": {"agree": 10, "disagree": 0}, "mean_difference": -1.23, "mean_absolute_difference_as_percent_of_the_mean_size": 21.3, "mean_absolute_difference_in_changes_between_members_as_percent_of_their_mean_size": 36.2}, "r²SCAN with spin–orbit coupling against r²SCAN": {"on_each_member's_sign": {"agree": 5, "disagree": 0}, "on_each_pair's_order": {"agree": 10, "disagree": 0}, "mean_difference": 0.776, "mean_absolute_difference_as_percent_of_the_mean_size": 24.0, "mean_absolute_difference_in_changes_between_members_as_percent_of_their_mean_size": 42.2}}}, {"quantity": "the transverse magnetoresistance at 295 K, in 10 T and for a path of 10 nm, in %", "methods_and_checks": ["Plane-wave PAW DFT, on perfect crystals at zero pressure, some of which may really be disordered, or stable only at another pressure or temperature. The main method is r²SCAN. Every method takes the main one's 0 K lattice. The transport is semiclassical, and the scattering isn't calculated: all states are assumed to have equal paths. It's a mean over three axes at right angles, and has no lab check."], "members": [{"member": "MgPt5As (P4/mmm)", "note": "In HSE06 the program warned of a possible lower state, with a gap or unpaired spins, though true metals can get that warning too. None was searched for.", "r²SCAN": 1.4, "PBEsol": 1.4, "LAK": 1.4, "HSE06": 1.2, "r²SCAN with spin–orbit coupling": 1.1}, {"member": "Pt5ZnAs (P4/mmm)", "note": "In HSE06 the program warned of a possible lower state, with a gap or unpaired spins, though true metals can get that warning too. None was searched for.", "r²SCAN": 1.6, "PBEsol": 1.6, "LAK": 1.6, "HSE06": 1.4, "r²SCAN with spin–orbit coupling": 1.2}, {"member": "Pt5CdAs (P4/mmm)", "note": "In HSE06 the program warned of a possible lower state, with a gap or unpaired spins, though true metals can get that warning too. None was searched for.", "r²SCAN": 1.9, "PBEsol": 1.9, "LAK": 1.9, "HSE06": 1.7, "r²SCAN with spin–orbit coupling": 1.3}, {"member": "Pt5InAs (P4/mmm)", "r²SCAN": 1.6, "PBEsol": 1.6, "LAK": 1.5, "HSE06": 1.0, "r²SCAN with spin–orbit coupling": 1.1}, {"member": "Pt5TlAs (P4/mmm)", "r²SCAN": 1.5, "PBEsol": 1.5, "LAK": 1.6, "HSE06": 1.2, "r²SCAN with spin–orbit coupling": 1.1}], "agreement": {"margin": 0.01, "all methods": {"on_each_member's_sign": {"agree": 5, "disagree": 0}, "on_each_pair's_order": {"agree": 5, "disagree": 2, "too_close_to_tell": 3}}, "PBEsol against r²SCAN": {"on_each_member's_sign": {"agree": 5, "disagree": 0}, "on_each_pair's_order": {"agree": 9, "disagree": 0, "too_close_to_tell": 1}, "mean_difference": 0.0, "mean_absolute_difference_as_percent_of_the_mean_size": 0.0, "mean_absolute_difference_in_changes_between_members_as_percent_of_their_mean_size": 0.0}, "LAK against r²SCAN": {"on_each_member's_sign": {"agree": 5, "disagree": 0}, "on_each_pair's_order": {"agree": 7, "disagree": 1, "too_close_to_tell": 2}, "mean_difference": 0.0, "mean_absolute_difference_as_percent_of_the_mean_size": 2.5, "mean_absolute_difference_in_changes_between_members_as_percent_of_their_mean_size": 36.4}, "HSE06 against r²SCAN": {"on_each_member's_sign": {"agree": 5, "disagree": 0}, "on_each_pair's_order": {"agree": 6, "disagree": 2, "too_close_to_tell": 2}, "mean_difference": -0.3, "mean_absolute_difference_as_percent_of_the_mean_size": 18.8, "mean_absolute_difference_in_changes_between_members_as_percent_of_their_mean_size": 81.8}, "r²SCAN with spin–orbit coupling against r²SCAN": {"on_each_member's_sign": {"agree": 5, "disagree": 0}, "on_each_pair's_order": {"agree": 6, "disagree": 0, "too_close_to_tell": 4}, "mean_difference": -0.44, "mean_absolute_difference_as_percent_of_the_mean_size": 27.5, "mean_absolute_difference_in_changes_between_members_as_percent_of_their_mean_size": 63.6}}}]}